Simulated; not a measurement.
{"step": "Rh(CH2CHCH2)(CO)2* → Rh(CO)2* + CH2CHCH2*", "covered_by": "C2H5*, 4 in the cell, or 4.0 a nm²", "face": "RhAl(110)", "about": "Part of a network of reactions for the thermal atomic layer deposition of RhAl on itself. The slab was cut from the crystal at rev-vdW-DF2's lattice (a = 2.990 Å), and is 6.4 Å thick, with its lowest 50% of atoms held and Al and Rh outermost. In rev-vdW-DF2 it had the lowest surface energy of 8 endings of 5 low-index faces that aren't polar, each in its smallest cell, at chemical potentials midway between those of the film's equilibria with its two neighbouring solids. In rev-vdW-DF2's tests of this slab with Cl, CO and an adatom, a finer k-mesh than the energies' moved an energy of adsorption by up to 0.04 eV (2.3%), a wider cell (where the site was the same) by 0.009 eV (0.5%), and more held layers by 0.06 eV (3.7%), where the percentages are of those energies' mean size.", "method": "Plane-wave PAW DFT in our DFT code. rev-vdW-DF2 made the structures and vibrations, from starts that learned potentials proposed, and r²SCAN+rVV10, optB88-vdW and RPBE are single points on those structures. optB88-vdW is close kin to rev-vdW-DF2, so their agreement shows little. RPBE has no dispersion, so it binds large fragments too weakly, to the slab and to each other. A star marks what is adsorbed. Energies are electronic, with no zero-point energy unless they say so. PET-MAD ran with D3 dispersion. The slab is Al32Rh32, with its lowest 32 atoms held, in a cell of 1.01 nm² by 25 Å, with a dipole correction. Its k-mesh is 2×2 shifted for structures and 3×3 for energies, which are extrapolated from a Gaussian smearing of 0.2 eV. Each energy had a search for lower electronic states. rev-vdW-DF2's also tested for a magnet, and the other methods have spin only where it found one. In a bond or a structure the slab's atoms are marked (s) and the layer's (l), and z is from the slab's highest atom under the layer alone. Atoms count as bonded within 1.22 times the sum of their covalent radii plus 0.1 Å, and hollows of different stacking aren't told apart. Wavenumbers are with the slab held still, so by the reduced mass the stretch of a bond to one of its atoms is too low, by up to about half where that atom is much the lighter. The layer is held still too, so the stretch of a heavy atom's bond to one of its light atoms can be several times too low. The layer's copies are spectators, and whatever the equation names is added to them. Every structure has that same count, which stay whole on the slab but are arranged anew, and its energy is taken against the layer alone, as its own search arranged it, which needn't be the lowest way. What is added can squeeze the spectators into the rest of a small cell, which can cost more than on a wide face at this coverage. Only a metal atom that is added, bare or in a complex, may bond to spectators, and not if one of its ligands is their like. Any other bond to one counts as another species, and so as another step. Whether such a layer would form, or last at a process's temperature, isn't tested here. Each reactant and product is at its lowest found, in a cell of its own with the whole layer. But Rh(CH2CHCH2)(CO)2* was sought by landing the free molecule, so a lower form may lie behind a barrier. A path may pass through such a form, and the values still count from the given one.", "the_layer_alone_in_rev-vdW-DF2": {"copies_by_their_bonds": {"C to 1 Rh": 4}}, "search": "The learned potential PET-MAD began 32 scans, tried tops in 64 further arrangements of the spectators, and refined the lowest. DFT tried 2 of its lowest paths, and a lower one may exist. Moves between sites, of the spectators too, are taken to be faster than the step.", "known_errors": ["Against 15 barriers of small molecules on Ru, Rh, Ir and NiAl, derived from measurements (three are those of functionals that match molecular beams, one of them RPBE), the mean absolute error was 0.41 eV (46% of the mean size) in rev-vdW-DF2, 0.50 (55%) in r²SCAN+rVV10, 0.35 (39%) in optB88-vdW and 0.16 (18%) in RPBE. On average rev-vdW-DF2 put the 7 from the gas 0.56 eV (77%) too low, the 5 splittings on the surface 0.29 eV (31%) too low and the 3 recombinations 0.28 eV (22%) too high. In rev-vdW-DF2, 29 differences between them of over 0.2 eV (0.87 on average) were 58% off, and 86% had the right sign. So rev-vdW-DF2 missed our pass mark (0.2 eV and 25%, with differences under 50% off and 85% right in sign). RPBE met it. Trends between faces are barely tested. No measured case had a halogen, a precursor or a large ligand, or was on Mo or a silicide.", "In all 26 whole reactions that were checked against tabulated enthalpies (of metal halides, carbonyls and RuO₄), all four methods put the way from the gaseous precursor to the film too far uphill, by a mean 1.6 to 1.9 eV a molecule (47% to 57% of the mean size). Their spread doesn't show this error, and how it's shared among the steps is unknown.", "That check is of clean faces. Among spectators only two values were checked, water's binding among O on Ru and CO's barrier to burning among O on Rh (with 0.44 of a layer, against the measured 0.5), and the mean absolute error was 0.18 eV (20% of the mean size) in rev-vdW-DF2, 0.33 (37%) in r²SCAN+rVV10, 0.18 (21%) in optB88-vdW and 0.27 (30%) in RPBE. These are too few for a pass.", "A lower arrangement may exist. A fragment that is no step's reactant has seldom had such a start.", "Of 161 random states and tops on covered faces, a search twice as long from another seed found one lower by over 0.1 eV for 29 (18%), by 1.12 eV at most, and only a higher one for 25. It found one for 1 of the 2 that had none.", "In 14 random cases with no spin in the narrower cells, VASP's r²SCAN+rVV10 gave the saddles' heights over their two ends within 0.008 eV of this program's on average (1.0% of their mean size), and 0.04 eV at worst."], "outcome": "The top is a saddle that was converged on DFT's forces, with a negative curvature along its mode. DFT relaxations from its two sides gave the structures before and after it. Those could stop at 0.05 eV/Å, so either may be a shelf and no true minimum. It's the highest point of a path of several stages, not all of which DFT followed.", "top_above_the_reactants_eV": {"covered": {"rev-vdW-DF2": 1.29, "r²SCAN+rVV10": 1.37, "optB88-vdW": 1.31, "RPBE": 1.54, "range": "0.25 eV, 18% of their mean size (0.08 eV without RPBE)"}, "clean": {"rev-vdW-DF2": 0.53, "r²SCAN+rVV10": 0.51, "optB88-vdW": 0.51, "RPBE": 0.77}}, "top_above_the_free_molecule_eV": {"covered": {"rev-vdW-DF2": -0.97, "r²SCAN+rVV10": -1.39, "optB88-vdW": -0.96, "RPBE": 1.73, "range": "3.12 eV, 247% of their mean size (0.43 eV without RPBE)", "signs": "differ, but only by RPBE's"}, "clean": {"rev-vdW-DF2": -2.42, "r²SCAN+rVV10": -2.82, "optB88-vdW": -2.38, "RPBE": -0.69}}, "rise_of_the_top_from_the_clean_face_eV": {"rev-vdW-DF2": 1.45, "r²SCAN+rVV10": 1.42, "optB88-vdW": 1.42, "RPBE": 2.42, "range": "1.00 eV, 60% of their mean size (0.03 eV without RPBE)", "signs": "agree"}, "entrance": "PET-MAD pressed the molecule through the layer onto the slab and lifted it off in several ways, and DFT relaxed only the highest point of the lowest one or two, with the height of its centre held and springs that keep its bonds from stretching far, which can raise it. A point whose layer then moved by over 0.8 Å is passed over, so the easiest way in may be lower. It lay 5.6 Å from the slab, and at 0.05 eV against the free molecule in rev-vdW-DF2. So no clear barrier over the gas was seen, but the potential may hide one further in. The layer moved by up to 0.8 Å in that relaxation, so a point further in may lie higher.", "rates": {"about": "By transition-state theory, at kT/h over the highest in free energy of the top and the two sides, with no tunnelling, diffusion or count of equivalent paths. Where two fragments meet, a constant is per site, and is to be multiplied by both coverages. The adsorbate's atoms vibrate harmonically on a rigid slab, with imaginary modes and those under 50 cm⁻¹ raised to that, which understates the entropy of what is loosely bound. They leave out the layer's own vibrations and the entropy of its arrangements. The products apart have no energy here, so no rise to them is counted.", "°C": [200, 300, 400], "forward": {"rev-vdW-DF2_zero_point_change_to_the_top_eV": -0.07, "rev-vdW-DF2_prefactor_over_the_top_at_300_°C_per_s": "1.5e+13", "log10_rate_constant_per_s": {"rev-vdW-DF2": [0.1, 2.4, 4.1], "r²SCAN+rVV10": [-0.8, 1.7, 3.5], "optB88-vdW": [-0.2, 2.2, 3.9], "RPBE": [-2.5, 0.3, 2.2], "range": [2.6, 2.1, 1.9], "range_without_RPBE": [0.9, 0.7, 0.6]}}, "from_the_gas": {"about": "Of an ideal gas that is trapped at every collision, and then either leaves or takes this step, on 15 sites a nm². It assumes a free way to where the path begins, which may be a ready hole in the layer, so the real chance may be orders of magnitude lower.", "collisions_per_site_and_s_at_10_Pa": [5700.0, 5200.0, 4800.0], "log10_chance_per_collision_if_the_way_in_is_free": {"rev-vdW-DF2": [0.0, 0.0, -0.1], "r²SCAN+rVV10": [0.0, 0.0, 0.0], "optB88-vdW": [0.0, 0.0, -0.1], "RPBE": [-25.1, -21.8, -19.4], "range": [25.1, 21.8, 19.4], "range_without_RPBE": [0.0, 0.0, 0.1]}}}, "in_rev-vdW-DF2": {"apart": {"Rh(CH2CHCH2)(CO)2*": "Rh to 1 Al and 2 Rh; C to 1 Rh (×2)"}, "along_the_path": {"before": {"eV_against_the_top_on_the_structures_mesh": -0.33, "parting_Rh1–C7_Å": 2.19, "bonded": "Rh to 2 Al and 1 Rh; C to 1 Rh (×3)"}, "top": {"eV_against_the_top_on_the_structures_mesh": 0.0, "parting_Rh1–C7_Å": 2.86, "bonded": "Rh to 2 Al and 2 Rh; C to 1 Al and 2 Rh; C to 1 Rh (×2)"}, "after": {"eV_against_the_top_on_the_structures_mesh": -0.34, "parting_Rh1–C7_Å": 3.35, "bonded": "Rh to 2 Al and 2 Rh; C to 1 Al and 1 Rh; C to 1 Rh (×3)"}}, "at_the_top": {"bonds_to_the_slab_Å": {"Rh1–Al(s)": [2.45, 2.48], "Rh1–Rh(s)": [2.66, 3.15], "C2–Rh(s)": [2.42, 2.51], "C2–Al(s)": [2.44], "C5–Rh(s)": [2.32], "C12–Rh(s)": [2.08]}, "own_bonds_Å": {"C2–C5": 1.46, "C5–C7": 1.38, "Rh1–C10": 1.91, "C10–O11": 1.16, "Rh1–C12": 1.96, "C12–O13": 1.19}, "bader_charge_e": -1.34, "bader_charges_e": {"Rh1": -0.48, "C2": -0.34, "C5": -0.07, "C7": -0.1, "C10": 0.9, "O11": -1.12, "C12": 0.79, "O13": -1.14}, "work_function_eV": {"the_layer_alone": 4.43, "with_it": 4.66}, "wavenumbers_cm-1": "71i 68 85 111 117 127 139 152 164 191 215 269 347 371 386 418 432 438 459 487 577 622 783 912 934 976 1039 1176 1264 1352 1393 1485 1761 1953 2921 2984 3031 3103 3131", "to_the_nearest_spectators_Å": ["O13–H(l) 2.32", "Rh1–H(l) 2.78", "Rh1–H(l) 2.90"], "structure_Å": "Rh1 0.00 0.00 1.88; C2 4.39 2.17 1.82; H3 5.34 1.71 2.15; H4 4.37 3.23 2.12; C5 3.27 1.38 2.31; H6 3.51 0.36 2.63; C7 2.03 1.85 2.69; H8 1.43 1.26 3.39; H9 1.72 2.89 2.54; C10 -0.90 0.15 3.56; O11 -1.41 0.21 4.60; C12 1.53 -1.22 2.04; O13 2.23 -1.66 2.88; Al(s) -1.30 -1.14 0.10; Al(s) 0.45 1.39 -0.08; Rh(s) -2.08 1.41 -0.01; Rh(s) 1.42 -1.18 -0.04; Al(s) 5.65 1.29 -0.08; Rh(s) 4.66 3.71 -0.15; Rh(s) 3.03 1.33 0.00; H(l) 3.82 -3.30 2.52; H(l) -0.34 -2.39 3.26; H(l) -2.86 -0.22 2.33"}}, "notes": ["In RPBE the reactant lies above the free molecule at this structure, so barriers and rates from that state mean little there."], "run_times": ["a search for a fragment's layers with the learned potential PET-MAD (148 atoms): 6,263 s on 16 vCPUs (AMD EPYC).", "anneals by molecular dynamics, and relaxations with a learned potential, and not DFT (92 atoms): 161 s on one shared H100.", "relaxations with a learned potential, and not DFT (92 atoms): 2 s on one shared H100.", "rev-vdW-DF2 relaxation of a slab in our DFT code, 4 runs (92 atoms): 83 to 203 s each on 16 vCPUs (AMD EPYC).", "rev-vdW-DF2 single point on a slab in our DFT code, with a search for lower electronic states, 3 runs (92 to 105 atoms): 28 to 396 s each on 16 vCPUs (Intel Xeon).", "a search for a fragment's poses with the learned potential PET-MAD (77 atoms): 790 s on 16 vCPUs (AMD EPYC).", "a search for a step's saddles with the learned potential PET-MAD, 2 runs (77 to 105 atoms): 1,242 to 2,576 s each on 16 vCPUs (AMD EPYC, Intel Xeon).", "a search for a fragment's poses among spectators with the learned potential PET-MAD (105 atoms): 1,103 s on 16 vCPUs (Intel Xeon).", "rev-vdW-DF2 search for a saddle and its ends in our DFT code, with the learned potential PET-MAD choosing the steps (105 atoms): 543 s on 16 vCPUs (AMD EPYC).", "r²SCAN+rVV10 single point on a slab in our DFT code, with a search for lower electronic states, 2 runs (92 to 105 atoms): 132 to 176 s each on 16 vCPUs (AMD EPYC, Intel Xeon).", "optB88-vdW single point on a slab in our DFT code, with a search for lower electronic states, 2 runs (92 to 105 atoms): 48 to 67 s each on 16 vCPUs (AMD EPYC, Intel Xeon).", "RPBE single point on a slab in our DFT code, with a search for lower electronic states, 2 runs (92 to 105 atoms): 31 to 42 s each on 16 vCPUs (AMD EPYC).", "rev-vdW-DF2 force constants of an adsorbate by finite differences in our DFT code, 3 runs (105 atoms): 291 to 853 s each on 16 vCPUs (AMD EPYC, Intel Xeon)."]}